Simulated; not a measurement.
{"formula": "Nb14RhSn", "space_group": "Cmmm", "property": "optical response and colour of a metal", "method": {"name": "r²SCAN", "program": "dft", "known_error": "In our tests on 21 metals, its reflectance near 633 nm missed the measured one by 4 percentage points in the median, but by 19 to 28 in copper, TiN and AuAl₂, and in an earlier test by 38 in VN."}, "notes": ["The spectrum is that of independent particles, without local fields or spin–orbit coupling. The free electrons' damping isn't calculated, but taken as 0.1 eV. The transitions between bands are smeared by 0.1 eV, and their lifetimes, which would smooth peaks and dips, are left out.", "A reflectance is a flat surface's at normal incidence, and the colour is that of its mirror reflection in daylight. They and ε are means over polarisations. The film is free-standing and has that mean ε, and the sunlight is AM1.5G. The sphere is far smaller than the wavelength, and a value for a range is a mean over photon energy.", "The lowest plasmon is taken as the first energy at which ε₁ rises through zero with an ε₂ under 2, or under 5 if that zero is sharp. The strongest peak of energy loss can lie far higher. Over 8 eV ε₁ often grazes zero, so the plasmon can be many eV wide, and another zero could have counted. Its energy hasn't been tested against measurement."], "values": {"unscreened_plasma_energy_of_free_electrons_eV": 4.29, "least_unscreened_plasma_energy_over_polarisations_eV": 3.42, "polarisation_of_plasmon_and_onset": "along a", "lowest_plasmon_eV": 20.52, "interband_onset_eV": null, "reflectance_percent": {"450 nm": 54, "550 nm": 61, "633 nm": 64, "650 nm": 65}, "permittivity_at_633_nm": {"ε1": -8.7, "ε2": 26}, "interband_ε2": {"0.5 eV": 154, "0.75 eV": 85, "1 eV": 56, "1.25 eV": 43, "1.5 eV": 35, "2 eV": 25, "3 eV": 18, "5 eV": 15}, "plasmonic_quality_−ε1/ε2_at_633_nm": 0.34, "colour_CIELAB": {"L*": 82, "a*": 1, "b*": 6, "C*": 6}, "sunlight_absorbed_by_an_opaque_piece_percent": 32, "daylight_through_a_10_nm_film_percent": 19, "width_of_hyperbolic_range_eV": 0.0, "absorption_of_a_small_sphere_in_water_um2_per_um3": {"400 to 700 nm": 13, "700 to 1350 nm": 3.3}, "mean_interband_ε2_from_800_to_2500_nm": 67}, "structure": {"cell": {"a": 6.783, "b": 9.243, "c": 9.142}, "sites": [["Nb", "2a", 0, 0, 0], ["Nb", "2b", 0.5, 0, 0], ["Nb", "4e", 0.25, 0.25, 0], ["Nb", "4f", 0.25, 0.25, 0.5], ["Nb", "8n", 0, 0.2448, 0.2558], ["Nb", "8o", 0.263, 0, 0.2491], ["Rh", "2c", 0.5, 0, 0.5], ["Sn", "2d", 0, 0, 0.5]], "relaxed_in": "r²SCAN", "starting_structure": "a calculated one from the Alexandria database"}, "ground_state": {"method": "r²SCAN", "program": "dft", "energy_above_hull_meV_per_atom": 51, "magnetic_order": "none"}, "notes_on_the_results": {"notes": ["The free electrons' plasma energy is 4.29 eV (5.3 along a, 3.9 along b and 3.4 along c). The plasmon is given for light polarised along a, where the crystal conducts best. That polarisation's ε₁ first rises through zero at 3.35 eV, but with an ε₂ of 15 that is too damped to count as a plasmon. The lowest zero that is sharp, or has little loss, is the plasmon at 20.52 eV.", "For light polarised along a, the ε₂ of the transitions between bands is already over 1 at 0.3 eV, the lowest energy that is looked at, so no onset is given. A clear window, in which it stays under 1 just above the plasmon, is looked for only where the plasmon lies under 5 eV.", "At 633 nm, depending on the polarisation, it reflects 65% along a, 63% along b and 65% along c, a contrast of 2 points.", "The absorption of a small sphere of it in water has no strong, clear peak between 0.5 and 5 eV, but rises to 34 μm² per μm³ by 5 eV. The sphere's plasmon needs ε₁ near −3.5 and a small ε₂.", "From 3.36 eV to 4.17 eV, ε₁ is negative for one polarisation and positive for another, and that is the widest of several such stretches. But to count as hyperbolic it has to be larger in size than ε₂ in both, and no such range is 0.05 eV wide. Within that stretch it comes nearest at 3.60 eV, where ε is 0.61 + 16i along a, −0.49 + 17i along b and −1.3 + 18i along c."]}, "run_times": {"this_property": ["r²SCAN single point with independent-particle optics (16 atoms, 240 k-points, 120-point k-mesh for the optics, 269 bands, k·p interpolation between the k-points): 47 s on 16 vCPUs (AMD EPYC)."]}}